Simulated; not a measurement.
{"formula": "Cd3SnCl8", "space_group": "R-3m", "property": "relaxed structure and formation energy", "method": {"name": "r²SCAN+rVV10", "program": "dft", "known_error": "On layered crystals in our tests, it missed measured formation enthalpies by 0.08 eV per atom and volumes by 1.9% on average. Its competing phases and elements may have used any of our builds. Put on one zero, their energies agreed within 0.13 meV per atom in nine of ten, but about one magnetic run in fifty ended in another state."}, "notes": ["A learned potential took the relaxation's first steps, and DFT finished it. No distortion of lower symmetry was looked for, except any that an order of spins or orbitals brings, so the crystal may be unstable against one.", "The values with spin–orbit coupling rest on a further run, with no atom moved. All the others leave it out.", "The hull is built from a list of measured and predicted phases of these elements, in the same method. Most of those were relaxed by a learned potential and then loosely by DFT, which in a few left the potential's cell as it was.", "A label such as Cl1 counts that element's sites, in the structure's order.", "The formation energy is relative to hcp Cd, grey Sn and Cl₂ molecules.", "Our list of phases has no other structure of this formula, so none was compared.", "The gap of a halide in r²SCAN+rVV10 is typically 25 to 35% too narrow, by our tests."], "structure": {"cell": {"a": 7.879, "c": 17.366}, "sites": [["Cd", "9d", 0.5, 0, 0.5], ["Sn", "3b", 0, 0, 0.5], ["Cl", "6c", 0, 0, 0.2487], ["Cl", "18h", 0.156, 0.844, 0.0833]], "relaxed_in": "r²SCAN+rVV10", "before_relaxation": {"source": "a calculated one from the Alexandria database", "space_group": "R-3m", "cell": {"a": 8.01, "c": 19.02}, "sites": [["Cd", "9d", 0.5, 0, 0.5], ["Sn", "3b", 0, 0, 0.5], ["Cl", "6c", 0, 0, 0.2415], ["Cl", "18h", 0.1566, 0.8434, 0.09]]}}, "values": {"formation_energy_eV_per_atom": -1.339, "energy_above_hull_meV_per_atom": 37, "cohesive_energy_eV_per_atom": 2.84, "band_gap_eV": 2.67, "gap_is_direct": false, "least_direct_gap_eV": 3.56, "density_g_per_cm3": 3.95, "volume_Å3_per_atom": 25.93, "magnetic_order": "none", "formation_energy_with_spin_orbit_eV_per_atom": -1.335, "band_gap_with_spin_orbit_eV": 2.67, "least_direct_gap_with_spin_orbit_eV": 3.56, "dimensions_of_bonding": 2, "is_polar": false, "nearest_neighbours_Å": {"Cd–Cl": 2.64, "Sn–Cl": 2.82}, "neighbours": {"Cd": "6 Cl (4 at 2.64 and 2 at 2.68 Å) [CdCl₆ octahedron, angles 84 to 96°]", "Sn": "6 Cl at 2.82 Å [SnCl₆ octahedron, angles 84 to 96°]", "Cl1": "3 Cd at 2.68 Å", "Cl2": "2 Cd at 2.64 Å and 1 Sn at 2.82 Å"}, "shortest_distances_of_other_pairs_Å": {"Cd–Cd": 3.94, "Cd–Sn": 3.94}, "lowest_mixture_of_other_formulas": [{"formula": "CdCl2", "space_group": "R-3m", "share_of_atoms": 0.75, "formation_energy_eV_per_atom": -1.429, "structure_is_from": "the Materials Project"}, {"formula": "SnCl2", "space_group": "Pnma", "share_of_atoms": 0.25, "formation_energy_eV_per_atom": -1.218, "structure_is_from": "the Materials Project"}], "energy_above_that_mixture_meV_per_atom": 37}, "notes_on_the_results": {"notes": ["Through its 6 Cl, Cd shares edges with 4 Cd and 2 Sn. Through its 6 Cl, Sn shares edges with 6 Cd.", "The strongest bonds, judged by their lengths, form layers, and the shortest contact between those is Cl–Cl at 3.59 Å.", "No moments survive from a start with parallel spins.", "The band gap is indirect, from a point near k = (0.22, 0.49, 0.52) to Γ. The least direct gap lies at a point near k = (0.04, 0.04, 0.22). Here k is in the reciprocal axes of the conventional cell."]}, "run_times": {"relaxation_and_ground_state": ["The learned potential PET-MAD, first guess at the structure, which DFT may not use (12 atoms): 12 s on 4 vCPUs (AMD EPYC).", "r²SCAN+rVV10 single point, 2 runs (12 atoms, 3×3×3 k-mesh): 9 s and 14 s (spin-polarised) on 4 vCPUs (Intel Xeon).", "r²SCAN+rVV10 relaxation (12 atoms, 3×3×3 k-mesh, 6 steps): 18 s on 4 vCPUs (Intel Xeon).", "r²SCAN+rVV10 relaxation (12 atoms, 5×5×5 k-mesh, 2 steps): 12 s on 16 vCPUs (Intel Xeon).", "r²SCAN+rVV10 single point with band energies (12 atoms, 3×3×3 k-mesh, bands at 50 k-points): 4 s on 16 vCPUs (AMD EPYC).", "r²SCAN+rVV10 single point with band energies (12 atoms, 3×3×3 k-mesh, bands at 21 k-points): 12 s on 4 vCPUs (Intel Xeon).", "r²SCAN+rVV10+SOC single point with band energies (12 atoms, 3×3×3 k-mesh, bands at 12 k-points): 8 s on 16 vCPUs (Intel Xeon).", "Together these used 11 vCPU-minutes."]}}